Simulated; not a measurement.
{"formula": "YScO2Se", "space_group": "P2_1/m", "property": "point defect", "of": {"defect": "Se vacancy"}, "method": {"name": "r²SCAN supercell at one k-point, searched from several starting structures in PBEsol, corrected for its size, and set against HSE06's band edges", "program": "VASP 6.6.1, with our DFT code for the band edges and the permittivity, and pydefect 0.10.1 for the correction", "known_error": "Seven anion vacancies' levels were 0.6 eV from measured ones on average; formation energies were 0.5 eV off for Schottky and Frenkel pairs, nearly all in halides, and a like calculation of neutral oxygen vacancies was 0.8 eV off."}, "notes": ["Charges from +2 to 0 were calculated, in a supercell of 60 atoms whose images lie 10.1 Å apart. There, at one mean-value k-point, away from Γ, VASP relaxed six defect structures with PBEsol, and then, with r²SCAN, the best at each charge that the defect held. A relaxation stops, often at its first step in the second functional, once it is predicted to gain under 4 meV more in the first or 8 meV in the second, and that gain is counted. One that runs out of steps may have up to 50 meV left. The size correction (after Kumagai and Oba) uses a static permittivity of 11 to 21 by axis.", "The remaining notes are on the crystal's structure and ground state.", "The gap in r²SCAN is typically 20 to 30% too narrow, by our tests."], "caution": "Some of these results are doubtful; see the notes after them.", "values": {"host_band_gap_eV": 3.25, "stable_charges": [2, 1, 0], "further_charges_may_be_stable": true, "transition_levels": [{"charges": "+2/+1", "above_valence_band_eV": 1.6, "below_conduction_band_eV": 1.65}, {"charges": "+1/0", "above_valence_band_eV": 2.35, "below_conduction_band_eV": 0.9}], "formation_energy_with_fermi_level_at_valence_band_top_eV": {"+2": -1.62, "+1": -0.02, "0": 2.33}, "formation_energy_with_fermi_level_in_mid_gap_eV": 1.61, "growth_for_these_energies": {"favours_the_defect": "most", "chemical_potentials_from_elements_at_0_K_eV": {"Se": -2.5}, "in_equilibrium_with": ["solid Y₂Se₃ from the Materials Project", "solid Y₃Se₄ (structure by analogy)"]}, "opposite_growth": {"chemical_potentials_from_elements_at_0_K_eV": {"Se": 0.0}, "in_equilibrium_with": ["elemental Se"], "adds_to_formation_energy_eV": 2.51}, "unpaired_electrons": {"+2": 0, "+1": 1, "0": 0}, "capture_of_a_carrier": {"charge_before": 2, "captures": "electron", "zero_phonon_line_eV": 1.65, "relaxation_energy_eV": 0.6, "mean_phonon_energy_meV": 37, "huang_rhys_factor": 16.3, "classical_barrier_to_nonradiative_capture_eV": 0.46, "emission_peak_if_radiative_eV": 1.05, "emission_width_at_300_K_eV": 0.45}}, "structure": {"cell": {"a": 6.378, "b": 3.935, "c": 7.322, "beta": 110.66}, "sites": [["Y", "2e", 0.1879, 0.25, 0.4343], ["Sc", "2e", 0.1562, 0.25, 0.9269], ["O", "2e", 0.9691, 0.25, 0.1038], ["O", "2e", 0.9861, 0.25, 0.6333], ["Se", "2e", 0.5328, 0.25, 0.2551]], "relaxed_in": "r²SCAN", "starting_structure": "a calculated one from the Alexandria database"}, "ground_state": {"method": "r²SCAN", "program": "our DFT code", "energy_above_hull_meV_per_atom": 5, "magnetic_order": "none"}, "notes_on_the_results": {"notes": ["Aligned by the mean electrostatic potential, HSE06's valence-band top lies 0.29 eV below r²SCAN's, and its conduction-band bottom 0.25 eV above r²SCAN's, whose gap is 2.70 eV with the supercell's settings. Unless it is said below, a deep level stays put while those edges move, so its depth changes by that edge's shift.", "At a charge of +2, its nearest Sc (at first 2.73 Å away) moves about 0.15 Å outwards, its 3 nearest Y (at first 2.93 to 3.06 Å away) move about 0.15 Å outwards, and its nearest O (at first 3.22 Å away) moves about 0.1 Å inwards. At a charge of +1, with one unpaired electron and 66% of the atoms' spin on three Y and one Sc, its nearest Sc (at first 2.73 Å away) moves by under 0.05 Å on average, its 3 nearest Y (at first 2.93 to 3.06 Å away) move about 0.05 Å outwards, and its nearest O (at first 3.22 Å away) moves about 0.05 Å inwards. At a charge of 0, its nearest Sc (at first 2.73 Å away) moves about 0.05 Å inwards, its 3 nearest Y (at first 2.93 to 3.06 Å away) move by under 0.05 Å on average, and its nearest O (at first 3.22 Å away) moves about 0.05 Å inwards.", "These energies put the crystal 5 meV per atom above its competing phases of other formulas, which is within the functional's error, so it is taken as level with them, which narrows the chemical potentials' range or fixes them.", "At a charge of +2 the defect can capture an electron from the conduction-band bottom, which frees 1.65 eV. The atoms then move, by 3.6 amu^½ Å in mass-weighted distance, and give 0.60 eV to phonons, so the emission peaks at 1.05 eV. Of that relaxation, 0.25 eV is the correction for the cell's size, mostly for the ions' polarisation beyond it. The motion and its forces are only those within the cell. By the forces that set off that motion, the phonons' mean energy is 37 meV, and so the Huang–Rhys factor is 16. That makes the band 0.35 eV wide at half its height in the cold, and 0.45 eV at 300 K. The two states' parabolas cross 0.46 eV up, which is the classical barrier to capture without light. Any error in HSE06's gap passes into these energies. Stiff modes rule the phonons' mean energy, so the Huang–Rhys factor is a lower bound. In our tests in GaN, this method's emission peaks were 0.15 to 0.9 eV too low.", "No run was made at a negative charge, since the search stops where PBEsol shows no level of the defect's own for more electrons, so such a state isn't ruled out.", "O₂ is taken as no richer than at 1000 K and 1 bar, and all else is at 0 K. With the Fermi level less than 0.81 eV above the valence-band top its energy is below zero, so it would form until it had pushed the Fermi level back.", "HSE06 often makes so wide a gap too narrow, by a few tenths of an eV or, in the widest, by over 2 eV, so levels may lie further from one edge or both than is given, and one just inside the true gap may be missed. The edges' error also passes into the formation energies of charged states, and of those with a shallow or localised carrier."]}, "run_times": {"this_property": ["Our DFT code, r²SCAN single point (10 atoms, 54 k-points): 9 s on 4 vCPUs (AMD EPYC).", "Our DFT code, HSE06 single point with band energies (10 atoms, 54 k-points, bands at 3 k-points): 46 s on 16 vCPUs (AMD EPYC).", "Our DFT code, r²SCAN single point with band energies (10 atoms, 120 k-points, bands at 4 k-points): 12 s on 4 vCPUs (AMD EPYC).", "Our DFT code, r²SCAN DFPT Γ-point phonons, permittivity and Born charges with their ground state (10 atoms, 54 k-points, further k-points of its own for the field's response): 26 s on 16 vCPUs (AMD EPYC).", "pydefect, finite-size charge corrections, 8 runs: 2 to 3 s each on 4 vCPUs, summing to 19 s.", "Its runs, timed or not, include those on the perfect crystal, and any on an element, but not those behind its hull of competing phases."]}}